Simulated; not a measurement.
{"formula": "MgGa", "space_group": "I4_1/a", "property": "vacancy", "of": {"defect": "Ga vacancy", "charge": 0}, "method": {"name": "r²SCAN supercell, relaxed in a fixed cell", "program": "dft", "known_error": "In 25 pure metals the vacancy's energy was 0.3 eV from the measured one on average and up to 1.1 eV off; no alloy or metallic compound was checked, and of magnetic compounds only two oxides, whose O vacancies were 0.3 and 0.9 eV too high."}, "notes": ["It is in a supercell of 48 atoms that repeats every 10.5 Å.", "Its cell was run without spin, so no moment was looked for.", "In the compound the chemical potential of Ga is at most its element's, and wherever it is lower, the vacancy costs less by as much.", "The remaining notes are on the crystal's structure and ground state.", "A real form can lie above another if it is made at high pressure or temperature. DFT can also misrank two forms, as r²SCAN puts rutile above anatase, and hcp Co above bcc."], "caution": "Some of these results are doubtful; see the notes after them.", "structure": {"origin_choice": 2, "cell": {"a": 10.531, "c": 5.474}, "sites": [["Mg", "16f", 0.072, 0.1188, 0.3917], ["Ga", "16f", 0.1085, 0.0514, 0.881]], "relaxed_in": "r²SCAN", "starting_structure": "a calculated one from the Materials Project"}, "values": {"formation_energy_with_its_atom_put_in_its_element_eV": 0.95, "the_same_with_no_atom_moved_eV": 1.14, "element_as": "α-Ga (space group Cmce)", "change_of_net_moment_muB": null}, "ground_state": {"method": "r²SCAN", "program": "dft", "energy_above_hull_meV_per_atom": 8, "magnetic_order": "none"}, "notes_on_the_results": {"notes": ["The energy with no atom moved is rough, since it adds the gain by relaxing as found on the relaxation's coarser k-points.", "Relaxing moves the nearest atoms: 3 Ga by between 0.24 Å inwards and 0.09 Å outwards; 6 Mg by 0.03 to 0.34 Å inwards. The only distance that shortens by 0.4 Å or more, to under 3.6 Å, is Ga–Mg, from 3.81 to 3.27 Å.", "The final run's finer k-points lowered the vacancy's energy by 0.08 eV, which is included. A learned potential (PET-OMat) gave DFT its first guess. It also pushed the atoms around this vacancy to look for other minima, and the lowest that it reached in that way led DFT to the same energy as another starting structure. From the undistorted crystal, DFT reached the same energy.", "The remaining notes are on the crystal's structure and ground state.", "The crystal lies 8 meV per atom above another structure of this formula, one built by analogy with a form of CaGa, in space group Cmcm."]}, "run_times": {"this_property": ["The learned potential PET-OMat, relaxations of a supercell with a vacancy (47 atoms, 1 defect position): 29 s on 16 vCPUs (AMD EPYC).", "r²SCAN relaxation in a fixed cell, 4 runs (16 k-points): from 30 s (48 atoms, 4 steps) to 60 s (47 atoms, 7 steps) on 16 vCPUs (AMD EPYC), summing to 2.7 min.", "r²SCAN single point, 3 runs: from 22 s (47 atoms, 16 k-points) to 3.4 min (47 atoms, 200 k-points) on 16 vCPUs (AMD EPYC), summing to 4.8 min.", "r²SCAN single point (16 atoms, 48 k-points): 11 s on 4 vCPUs (AMD EPYC).", "Together these used 2.1 vCPU-hours.", "Its runs, timed or not, include those on the perfect crystal, but not any shared ones behind its element's energy."]}}